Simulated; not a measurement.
{"film": "amorphous In–Ga–Zn oxide (In:Ga:Zn = 1:1:2)", "defect": "an oxygen vacancy", "method": "Plane-wave PAW DFT in VASP 6.6.1, with the potentials In_d, Ga_d_GW, Zn, O and H, at 450 eV, in a periodic amorphous cell of about 72 metal atoms, made self-consistent at the one k-point (¼, ¼, ¼). Each run begins with a rough one in PBEsol, which in a charged cell gives a BRMIX warning, as it starts from neutral atoms. Every run is a single point at a structure that r²SCAN relaxed in our DFT code, in a cell that a learned potential had quenched. A defect's structure is a minimum from a search about one site. It needn't be the lowest there, nor its charge the stable one. The cell has one defect for about 100 O, and a uniform background cancels any charge. Its O are matched to the perfect film's by the least movement, which also names any vacant site, and a distance from the defect is from the nearest of that site and its H. r²SCAN and LAK are meta-GGAs, and HSE06 is a screened hybrid. A shift is a core electron's binding energy, as XPS sees it, less its element's mean in the perfect cell. An initial-state shift has no hole, and is that of the depth of r²SCAN's 1s level, for the metals too. A shift with the hole comes from the cost in total energy of taking an electron from one atom's O 1s, In 3d, Ga 2p or Zn 2p shell and out of the cell, while the valence electrons relax, without spin, and the atoms and the other core electrons are held. That cost less the 1s level's depth is set against its mean over eight O, or two atoms of that metal, drawn at random from the perfect cell, and the difference is added to the initial-state shift. A defect's cell is aligned with the perfect one on the levels of the half of the atoms that lie furthest from the defect. The atoms described are any hydroxyl's O, the nearest metal to any H on metal and, where electrons are trapped, the nearby metal or pair of metals whose spheres gain most s electrons in r²SCAN. Beside an H, those must also match the metals that hold the electrons in our DFT code. If that leaves no O or no metal, the most changed one is added, which is that within 4 Å whose 1s level the defect moves most, up or down. In, Ga and Zn count as bonded to O within 2.65, 2.35 and 2.5 Å, and to H within 2.45, 2.2 and 2.25, and H to O within 1.3.", "film's_making": "The film is modelled by 8 cubic, periodic and stoichiometric cells of 162 atoms, with no surface and no hydrogen of their own. A learned potential cooled each from a melt, at 30 K/ps from 1,900 to 700 K, at no pressure. Most compositions were cooled more slowly, but those like this one then tend to crystallise. r²SCAN relaxed the cells to zero pressure, though a cube keeps a shear stress of about 1 GPa, and aged them: it put a vacancy (neutral, and +2) or a proton at each O, or a hydride beside each metal atom, relaxed, undid that and relaxed again, and kept any form that was over 0.04 eV lower with no O–O or metal–metal bond. A wider search can still find lower ones. A sputtered or ALD film isn't made so, and its structure may differ.", "known_errors": "An initial-state shift can have the wrong sign beside a defect: in our first 450 or so defects, r²SCAN's hole added 0.4 to 1.0 eV at a hydroxyl, and took 0.3 to 1.0 eV from a metal with trapped electrons, 0.2 ± 0.1 from a hydride's metal and 0.1 ± 0.2 from an O beside a vacancy. Beside a charged defect that was alone, with no free carriers, the shifts would be roughly 0.2 eV higher for each positive charge and lower for each negative one, which can be 100% of them, and that isn't added. The few drawn atoms leave the zero of the shifts with a hole unsure by about 0.04 eV, or 8% of a shift of 0.5 eV. In five defects' cells, a cutoff of 600 eV or four k-points moved r²SCAN's shifts by at most 0.01 eV, or 2% of their mean size. Between gases, such shifts were within about 5% of those of PySCF with all electrons, though each metal had only two or three gases. No larger cell was tried, and no second code has repeated a film.", "lab_check": "Against hydroxyls' measured O 1s shifts in eight crystalline hydroxides and oxyhydroxides, r²SCAN's were 14% (0.16 eV) off on average, mostly too small, which passes our bar of 25%. LAK's and HSE06's were 12% off. In amorphous InGaZnO₄, ZnGa₂O₄ and ZnAl₂O₄, seven separations of O 1s from a metal's line, less the same in that metal's own oxide, were 92% (0.23 eV) off in r²SCAN, which misses that bar, though the sources themselves scatter by 0.1 to 0.3 eV. The shifts of metal–metal bonds in GaSe and InSe had the right sign and were 33% too small, but are too few for a test. No shift at a vacancy or a hydride was checked.", "series": "XPS shifts: oxygen vacancies in amorphous In–Ga–Zn oxide (In:Ga:Zn = 1:1:2)", "cell": {"name": "cell 8, site 133", "atoms_with_no_defect": "In18 Ga18 Zn36 O90", "side_Å": 12.73, "film's_density_g/cm³": 5.67}, "charge": "+2", "metals_about_the_vacant_site_in_the_perfect_film": "GaZn3", "atoms_within_4_Å_of_the_defect_or_described_below,_by_their_numbers_in_this_cell,_xyz_in_Å": "the vacant site: 0.00 0.00 0.00; Zn 65: -1.11 0.73 -1.66; Zn 47: 0.77 2.07 0.75; O 132: -0.04 2.15 -1.06; O 127: -2.29 -0.33 1.13; O 82: 2.49 -0.84 0.08; Ga 25: -1.35 -1.69 1.90; O 81: -0.33 1.69 2.38; Zn 43: 2.16 -1.02 -1.72; O 105: 0.60 -2.58 -1.75; O 119: 0.11 -1.44 2.88; Zn 42: -2.25 1.36 2.15; O 74: -0.74 0.00 -3.42; Ga 35: -1.01 -3.22 -0.98; O 103: -1.32 -3.17 0.83; O 155: -2.98 0.48 -1.86; O 80: 2.09 0.61 -2.81; Zn 41: 0.37 0.30 3.57; O 77: -2.43 -2.21 -1.59; O 106: 2.62 1.92 1.85; Zn 59: 3.59 0.43 1.02; In 16: -3.65 -1.05 -0.34; Zn 44: -0.09 -1.78 -3.42", "about_this_form": ["A wider search in r²SCAN has since found a lower form at this site and charge."], "atoms": [{"line": "O 1s of atom 132", "is": "the most changed O within 4 Å", "neighbours_(and_how_many_O_each_metal_has)": "Zn at 1.88 Å (3 O), Zn at 1.99 Å (4 O), In at 2.25 Å (6 O), In at 2.53 Å (5 O)", "from_the_defect_Å": 2.4, "in_the_perfect_film": "Zn at 1.97 Å (4 O), Zn at 2.07 Å (5 O), In at 2.13 Å (6 O), In at 2.29 Å (6 O)", "moved_from_there_Å": 0.3, "initial-state_shift_in_r²SCAN_eV": 0.69, "of_which_the_change_from_the_perfect_film_eV": 0.69, "shift_with_the_hole_eV": {"r²SCAN": 0.53, "LAK": 0.55, "HSE06": 0.54}}, {"line": "Zn 2p of atom 65", "is": "the most changed metal within 4 Å", "neighbours": "O at 1.88, 1.89 and 1.95 Å; nearest metal In at 2.95 Å", "from_the_defect_Å": 2.12, "in_the_perfect_film": "O at 1.90, 1.97, 1.97 and 2.04 Å; nearest metal Zn at 2.96 Å", "moved_from_there_Å": 0.2, "initial-state_shift_in_r²SCAN_eV": 0.87, "of_which_the_change_from_the_perfect_film_eV": 0.74, "shift_with_the_hole_eV": {"r²SCAN": 0.68, "LAK": 0.62, "HSE06": 0.72}}], "other_atoms_within_4_Å": {"columns": "the atom (and its neighbours), its distance from the defect in Å, its initial-state shift in r²SCAN, and the change in that from the perfect film, in eV", "rows": ["Zn 47 (4 O, was 5 O) 2.33 0.48 0.08", "O 127 (InGaZn, was In2GaZn) 2.58 0.22 0.11", "O 82 (InZn2) 2.63 -0.82 0.09", "Ga 25 (4 O) 2.88 0.07 0.26", "O 81 (Zn4) 2.94 0.27 0.01", "Zn 43 (4 O) 2.95 0.07 0.14", "O 105 (GaZn3) 3.17 0.40 -0.13", "O 119 (GaZn2) 3.22 -0.08 0.21", "Zn 42 (4 O) 3.39 0.04 -0.14", "O 74 (InZn2, was In2Zn2) 3.50 0.00 -0.05", "Ga 35 (4 O) 3.51 -0.02 0.03", "O 103 (Ga2Zn) 3.54 0.03 0.12", "O 155 (In2Zn2) 3.54 0.06 0.10", "O 80 (InGaZn, was InGaZn2) 3.56 0.17 -0.30", "Zn 41 (4 O) 3.60 0.11 -0.03", "O 77 (InGaZn) 3.65 -0.42 0.09", "O 106 (InGaZn2) 3.74 0.18 0.10", "Zn 59 (4 O) 3.76 -0.34 0.00", "In 16 (5 O) 3.81 -0.10 -0.01", "Zn 44 (4 O) 3.86 0.35 -0.16"]}, "initial-state_shifts_in_r²SCAN_of_the_cell's_89_O": {"mean_change_from_the_perfect_film_of_the_12_within_4_Å_eV": 0.09, "greatest_eV": {"here": 1.0, "at_the_same_sites_in_the_perfect_film": 0.78}, "number_over_+0.8_eV": {"here": 1, "at_the_same_sites_in_the_perfect_film": 0}}, "rough_addition_to_the_shifts_beside_the_defect_if_it_were_alone,_with_no_background_or_free_carriers,_as_a_point_charge_in_the_film's_calculated_static_permittivity_eV": 0.46, "mean_seconds_for_one_hole_on_16_vCPUs,_with_the_last_two_starting_from_r²SCAN's_orbitals": {"the start in PBEsol": 236, "r²SCAN": 354, "LAK": 494, "HSE06": 2402}, "run_times": ["r²SCAN ground state, with core levels and field gradients, in VASP, 2 runs (161 to 162 atoms): 487 to 724 s each on 16 vCPUs (AMD EPYC).", "single points with a core hole in r²SCAN, then LAK, then HSE06, in VASP, 2 runs (161 atoms): 3,074 to 3,901 s each on 16 vCPUs (Intel Xeon).", "LAK ground state, with core levels and field gradients, in VASP (161 atoms): 687 s on 16 vCPUs (AMD EPYC).", "HSE06 ground state, with core levels and field gradients, in VASP (161 atoms): 3,153 s on 16 vCPUs (AMD EPYC)."]}